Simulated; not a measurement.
{"formula": "Y4Pd3Si", "space_group": "Pmm2", "property": "optical response and colour of a metal", "method": {"name": "r²SCAN", "program": "dft", "known_error": "In our tests on 21 metals, its reflectance near 633 nm missed the measured one by 4 percentage points in the median, but by 19 to 28 in copper, TiN and AuAl₂, and in an earlier test by 38 in VN."}, "notes": ["The spectrum is that of independent particles, without local fields or spin–orbit coupling. The free electrons' damping isn't calculated, but taken as 0.1 eV. The transitions between bands are smeared by 0.1 eV, and their lifetimes, which would smooth peaks and dips, are left out.", "A reflectance is a flat surface's at normal incidence, and the colour is that of its mirror reflection in daylight. They and ε are means over polarisations. The film is free-standing and has that mean ε, and the sunlight is AM1.5G. The sphere is far smaller than the wavelength, and a value for a range is a mean over photon energy.", "The lowest plasmon is taken as the first energy at which ε₁ rises through zero with an ε₂ under 2, or under 5 if that zero is sharp. The strongest peak of energy loss can lie far higher. Over 8 eV ε₁ often grazes zero, so the plasmon can be many eV wide, and another zero could have counted. Its energy hasn't been tested against measurement."], "values": {"unscreened_plasma_energy_of_free_electrons_eV": 3.19, "least_unscreened_plasma_energy_over_polarisations_eV": 1.86, "polarisation_of_plasmon_and_onset": "along a", "lowest_plasmon_eV": 12.82, "interband_onset_eV": null, "reflectance_percent": {"450 nm": 43, "550 nm": 52, "633 nm": 53, "650 nm": 54}, "permittivity_at_633_nm": {"ε1": -2.8, "ε2": 15}, "interband_ε2": {"0.5 eV": 45, "0.75 eV": 37, "1 eV": 38, "1.25 eV": 27, "1.5 eV": 21, "2 eV": 15, "3 eV": 9.5, "5 eV": 6.6}, "plasmonic_quality_−ε1/ε2_at_633_nm": 0.18, "colour_CIELAB": {"L*": 77, "a*": -2, "b*": 8, "C*": 8}, "sunlight_absorbed_by_an_opaque_piece_percent": 44, "daylight_through_a_10_nm_film_percent": 32, "width_of_hyperbolic_range_eV": 0.0, "absorption_of_a_small_sphere_in_water_um2_per_um3": {"400 to 700 nm": 22, "700 to 1350 nm": 6.3}, "mean_interband_ε2_from_800_to_2500_nm": 33}, "structure": {"cell": {"a": 3.937, "b": 4.28, "c": 10.692}, "sites": [["Y", "1a", 0, 0, 0], ["Y", "1b", 0, 0.5, 0.2764], ["Y", "1c", 0.5, 0, 0.4973], ["Y", "1d", 0.5, 0.5, 0.7787], ["Pd", "1a", 0, 0, 0.7223], ["Pd", "1b", 0, 0.5, 0.5534], ["Pd", "1c", 0.5, 0, 0.2128], ["Si", "1d", 0.5, 0.5, 0.0599]], "relaxed_in": "r²SCAN", "starting_structure": "a calculated one from the Alexandria database"}, "ground_state": {"method": "r²SCAN", "program": "dft", "energy_above_hull_meV_per_atom": 21, "magnetic_order": "none"}, "notes_on_the_results": {"notes": ["The free electrons' plasma energy is 3.19 eV (3.8 along a, 3.6 along b and 1.9 along c). The plasmon is given for light polarised along a, where the crystal conducts best. That polarisation's ε₁ first rises through zero at 2.07 eV, but with an ε₂ of 13 that is too damped to count as a plasmon. The lowest zero that is sharp, or has little loss, is the plasmon at 12.82 eV.", "For light polarised along a, the ε₂ of the transitions between bands is already over 1 at 0.3 eV, the lowest energy that is looked at, so no onset is given. A clear window, in which it stays under 1 just above the plasmon, is looked for only where the plasmon lies under 5 eV.", "At 633 nm, by axis, ε is −0.86 + 14i along a, −1.5 + 15i along b and −6.1 + 17i along c. Depending on the polarisation, it reflects 49% along a, 51% along b and 59% along c, a contrast of 10 points.", "The absorption of a small sphere of it in water has no strong, clear peak between 0.5 and 5 eV, but rises to 73 μm² per μm³ by 5 eV. The sphere's plasmon needs ε₁ near −3.5 and a small ε₂.", "From 0.3 eV, the lowest energy that is looked at, to 1.36 eV, ε₁ is negative for one polarisation and positive for another, and that is the widest of several such stretches. But to count as hyperbolic it has to be larger in size than ε₂ in both, and no such range is 0.05 eV wide. Within that stretch it comes nearest at 0.48 eV, where ε is −52 + 57i along a, −43 + 55i along b and 22 + 55i along c."]}, "run_times": {"this_property": ["r²SCAN single point with independent-particle optics (8 atoms, 336 k-points, 87 empty bands, k·p interpolation between the k-points): 41 min on 4 vCPUs (AMD EPYC)."]}}